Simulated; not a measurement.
{"formula": "Li6Hf2ZrN6", "space_group": "P-31m", "property": "effective masses", "method": {"name": "r²SCAN without spin–orbit coupling or phonons, as the bare bands' conductivity masses, averaged over each edge's carriers at 300 K", "program": "The DFT code and BoltzTraP2 26.3.1", "known_error": "In our tests against HSE06 with spin–orbit coupling, r²SCAN's mean masses were 8% off for the electrons of 12 semiconductors and 13% off for the holes of nine, which were mostly too light."}, "notes": ["A carrier's mass is the harmonic mean over directions.", "The distance to the next band is the least at one k-point, among the states within 0.1 eV of the edge.", "The remaining notes are on the crystal's structure and ground state.", "The gap in r²SCAN is typically 20 to 30% too narrow, by our tests."], "structure": {"cell": {"a": 5.639, "c": 5.424}, "sites": [["Li", "6k", 0.3335, 0, 0.3838], ["Hf", "2c", "1/3", "2/3", 0], ["Zr", "1a", 0, 0, 0], ["N", "6k", 0.3354, 0, 0.7779]], "relaxed_in": "r²SCAN", "starting_structure": "a calculated one, made by putting other elements into a structure from the Materials Project or the Crystallography Open Database and relaxing it with the learned potential PET-OMat"}, "values": {"electron_mass_mₑ": 0.78, "electron_masses_by_direction_mₑ": {"in the ab plane": 0.55, "along c": 4.4}, "electron_density_of_states_mass_mₑ": 2.8, "effective_density_of_conduction_states_at_300_K_per_cm3": 1.2e+20, "conduction_bottom_at": "L", "distance_to_the_next_conduction_band_eV": 0.3, "hole_mass_mₑ": 0.62, "hole_masses_by_direction_mₑ": {"in the ab plane": 0.44, "along c": 3.2}, "hole_density_of_states_mass_mₑ": 1.4, "effective_density_of_valence_states_at_300_K_per_cm3": 4.2e+19, "valence_top_at": "Γ", "distance_to_the_next_valence_band_eV": 0.0}, "ground_state": {"method": "r²SCAN", "program": "dft", "energy_above_hull_meV_per_atom": 1, "magnetic_order": "none"}, "notes_on_the_results": {"notes": ["Two bands meet at the valence top, to within 5 meV."]}, "run_times": {"this_property": ["r²SCAN single point with band energies, 2 runs (15 atoms, 80 k-points): 13 s (bands at 65 k-points) and 14 s (bands at 60 k-points) on 4 vCPUs.", "r²SCAN single point with band energies, 4 runs (15 atoms, 80 k-points): from 7 s (bands at 284 k-points) to 11 s (bands at 320 k-points) on 16 vCPUs (AMD EPYC), summing to 35 s.", "BoltzTraP2, band interpolation and Boltzmann transport (15 atoms, 6 bands, 626 irreducible k-points): 40 s on 4 vCPUs (Intel Xeon).", "Together these used 14 vCPU-minutes."]}}